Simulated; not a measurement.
{"formula": "V5GaAl2", "space_group": "I4/mmm", "property": "orbital make-up of the electronic states", "method": {"name": "r²SCAN, with Löwdin's projections of the states", "program": "our DFT code", "known_error": "In our tests on 61 crystals, our DFT code and VASP agreed within 0.05 eV on a centre and 1 point on a share nine times in ten, but another choice of orbitals often changes a share by 10 to 60% of itself, and typically moves a centre by 0.1 eV, or by 0.3 for an early metal's d and 0.7 for a metal's p."}, "notes": ["Our DFT code projects the states on free atoms' orbitals, made orthogonal by Löwdin's method, and our own script averages over energy, so counts and shares are approximate.", "A shell's centre is the mean energy of the middle 80% of its filled states, over all its element's atoms, and its marks are the means around their 10% and 90% points. Its count includes its share of the bonds, so a formally empty shell has one too.", "Energies are from the Fermi level, and states are counted down to −17 eV. A shell may have gaps between its marks, so its centre is a mean and needn't be a level. Weight in a distant band can pull a mark far out, and the centre too.", "Densities of states are of both spins, and are converged to about 5%, except beside narrow peaks and in dips. Those at the Fermi level are averaged over about 0.1 eV, so beside a steep edge they take in its tail.", "The rest of the states lies in shells that aren't named, such as most elements' outer s, or in no orbital, as between the atoms. Most metals' empty p shells aren't projected on, so their neighbours' counts and shares take in part of that weight."], "caution": "The crystal's structure or ground state is in some doubt; see the notes after the results.", "values": {"filled_shells": {"V 3d": {"electrons_per_atom": 4.0, "centre_eV": -1.6, "lower_mark_eV": -3.6, "upper_mark_eV": -0.3}, "Ga 4s": {"electrons_per_atom": 1.2, "centre_eV": -7.31, "lower_mark_eV": -8.5, "upper_mark_eV": -4.8}, "Ga 4p": {"electrons_per_atom": 2.7, "centre_eV": -2.98, "lower_mark_eV": -5.1, "upper_mark_eV": -1.2}, "Al 3p": {"electrons_per_atom": 2.5, "centre_eV": -3.65, "lower_mark_eV": -7.5, "upper_mark_eV": -1.1}}, "states_at_the_fermi_level_per_eV_per_atom": 0.85, "mean_states_per_eV_per_atom_in_ranges_from_the_fermi_level": {"−1.5 to 0 eV": 0.95, "−0.3 to 0 eV": 0.85, "0 to 0.3 eV": 0.63, "0 to 1.5 eV": 0.87}, "shares_at_the_fermi_level_percent": {"V 3d": 87, "Al 3p": 5, "Ga 4p": 2, "the rest": 6}, "states_at_the_fermi_level_per_eV_per_atom_of_its_element": {"V 3d": 1.17, "Ga 4s": 0.012, "Ga 4p": 0.15, "Al 3p": 0.18}}, "structure": {"cell": {"a": 3.695, "c": 16.377}, "sites": [["V", "2a", 0, 0, 0], ["V", "8g", 0, 0.5, 0.1256], ["Ga", "2b", 0, 0, 0.5], ["Al", "4e", 0, 0, 0.249]], "relaxed_in": "r²SCAN", "starting_structure": "a calculated one from the Alexandria database"}, "ground_state": {"method": "r²SCAN", "program": "our DFT code", "energy_above_hull_meV_per_atom": 64, "magnetic_order": "antiferromagnetic"}, "notes_on_the_results": {"notes": ["Within 1.5 eV of the Fermi level the density of states, per eV and atom and averaged over about 0.1 eV, is highest (1.30) at the upper end of that range. Within 1.5 eV of the Fermi level it is lowest (0.55) at +0.30 eV.", "The remaining notes are on the crystal's structure and ground state.", "DFT often gives a metal weak moments that the real one lacks, so this one's may not be real."]}, "run_times": {"this_property": ["Our DFT code, r²SCAN single point with density of states (8 atoms, 10×10×10 k-mesh, 18×18×18 k-mesh for the density of states, spin-polarised): 85 s on 16 vCPUs (Intel Xeon)."]}}